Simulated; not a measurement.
{"formula": "Ho(OH)3", "space_group": "P6_3/m", "property": "relaxed structure and formation energy", "method": {"name": "r²SCAN", "program": "our DFT code", "known_error": "On compounds of trivalent lanthanides with 4f in the core in our tests, it missed measured volumes by 1.5% and five formation enthalpies by 0.1 eV per atom on average. Its competing phases and elements may have used any of our builds. Put on one zero, their energies agreed within 0.13 meV per atom in nine of ten, but about one magnetic run in fifty ended in another state."}, "notes": ["The hull is built from a list of measured and predicted phases of these elements, in the same method. Most of those were relaxed by a learned potential and then loosely by DFT, which in a few left the potential's cell as it was.", "The formation energy leaves out zero-point energy, which matters with so much hydrogen.", "The formation energy is relative to hcp Ho (taken without spin, though weak 5d moments would lower that metal by about 20 meV per atom in r²SCAN with 4f frozen), O₂ molecules and H₂ molecules.", "Ho is calculated as trivalent, with its 4f electrons held in the core, so their moment and levels are left out. Its PAW file is pslibrary's, regenerated with an added f projector that was set by agreement with VASP.", "Holding 4f in the core leaves false steps in formation energy from one lanthanide to the next. In our tests against measurement, and relative to La₂O₃, the sesquioxides in plain r²SCAN are bound too weakly by 0.4 eV for each Pr, 0.25 for Nd and 0.1 for Sm, and too strongly by up to 0.1 for Tb to Er and 0.2 for Tm. Gd's and Lu's, with 4f in the valence, are 0.15 and 0.2 too weak on that scale. The steps are smaller in alloys. The energy above the hull mostly cancels these steps. A frozen 4f shell overstates the lanthanides' contraction. In our r²SCAN tests against measured cells, insulators' volumes were typically 2% too large with Pr or Nd and 1 to 2% too small with Dy to Tm, against 0.5% too large with Y, La or Lu.", "The gap in r²SCAN is usually too narrow, but the 4f levels that are left out, above all Pr's and Tb's, can really lie inside a wide gap, and make the real one narrower still."], "caution": "Some of these results are doubtful; see the notes after them.", "values": {"formation_energy_eV_per_atom": -2.13, "energy_above_hull_meV_per_atom": 0, "band_gap_eV": 4.37, "gap_is_direct": true, "least_direct_gap_eV": 4.37, "density_g_per_cm3": 6.09, "volume_Å3_per_atom": 8.41, "magnetic_order_without_4f_moments": "none", "dimensions_of_bonding": 3, "is_polar": false, "nearest_neighbours_Å": {"O–H": 0.96, "Ho–O": 2.39}, "neighbours": {"Ho": "9 O (6 at 2.39 and 3 at 2.43 Å) [HoO₉ tricapped trigonal prism]", "O": "1 H at 0.96 Å and 3 Ho (2 at 2.39 and 1 at 2.43 Å)", "H": "1 O at 0.96 Å, facing 2 O at 2.31 Å (O–H···O 115°)"}, "shortest_distances_of_other_pairs_Å": {"Ho–Ho": 3.5}, "lowest_mixture_of_other_formulas": [{"formula": "HoO(OH)", "space_group": "P2_1/m", "share_of_atoms": 0.571, "formation_energy_eV_per_atom": -2.914, "structure_is_from": "the Materials Project"}, {"formula": "H2O", "space_group": "Cmc2_1", "share_of_atoms": 0.429, "formation_energy_eV_per_atom": -1.045, "structure_is_from": "the Materials Project"}], "energy_above_that_mixture_meV_per_atom": -17}, "measured": ["Measured at an unlisted temperature: a = 6.266 Å and c = 3.553 Å (Beall et al., Journal of Inorganic and Nuclear Chemistry 39, 65, 1977; COD 4031386). The relaxed volume is 2.6% smaller. In the measured cell, the relaxed fractional coordinates put every atom but H within 0.01 Å of its measured place, and every H within 0.19 Å. A measured place of H is often rough, above all where it was found with X-rays, which hardly see H and put it too near the atom that it is bonded to.", "The measured net moment is 7.6 μB per formula unit, along c, by magnetisation measurements, on a single crystal (Wolf et al., Journal of Applied Physics, 1968). The calculation holds the 4f electrons of Ho in the core, and so leaves out their moments.", "A measured moment includes the orbital part, which a calculation without spin–orbit coupling leaves out.", "Measured: density 6.02 g/cm³.", "Measured: volume 8.63 Å³/atom (diffraction)."], "structure": {"cell": {"a": 6.231, "c": 3.501}, "sites": [["Ho", "2c", "1/3", "2/3", 0.25], ["O", "6h", 0.396, 0.0842, 0.25], ["H", "6h", 0.2764, 0.1389, 0.25]], "relaxed_in": "r²SCAN", "before_relaxation": {"source": "a measured one from the Crystallography Open Database", "space_group": "P6_3/m", "cell": {"a": 6.266, "c": 3.553}, "sites": [["Ho", "2c", "1/3", "2/3", 0.25], ["O", "6h", 0.3951, 0.0839, 0.25], ["H", "6h", 0.3, 0.13, 0.25]]}}, "notes_on_the_results": {"notes": ["DFT reaches this structure both by itself and after a learned potential has taken the relaxation's first steps. No distortion of lower symmetry was looked for, except any that an order of spins or orbitals brings, so the crystal may be unstable against one.", "Through its 9 O, Ho shares faces with 2 Ho, and edges with 6 Ho.", "Learned potentials relaxed some other structures of this formula and put them higher, and DFT didn't calculate them, so one may still be lower. The nearest is in space group R-3, and is estimated to lie about 20 meV per atom higher.", "The relaxed crystal is itself among the listed phases, one from the Materials Project, and the Materials Project or the COD lists a sample in its space group.", "No moments survive from a start with parallel spins.", "The band gap is direct, at Γ."]}, "run_times": {"relaxation_and_ground_state": ["Our DFT code, r²SCAN single point, 3 runs (14 atoms): from 6 s (112 k-points, spin-polarised) to 12 s (396 k-points) on 4 vCPUs (AMD EPYC), summing to 25 s.", "Our DFT code, r²SCAN relaxation, 2 runs (14 atoms): 9 s (112 k-points, 6 steps) and 11 s (96 k-points, 7 steps) on 4 vCPUs (AMD EPYC).", "Our DFT code, r²SCAN single point with band energies, 2 runs (14 atoms, 112 k-points): 7 s (bands at 3 k-points) and 12 s (bands at 91 k-points) on 4 vCPUs (AMD EPYC).", "Together these used 4.3 vCPU-minutes."]}}